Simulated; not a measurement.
{"film": "amorphous TiSi₂O₆", "guest": "Mo", "method": "Plane-wave PAW DFT in our DFT code, at Γ, in fixed periodic cells with one added atom of the guest. Many starts were proposed by a learned potential, and r²SCAN found every structure here, with a cutoff of 330 eV, coarse grids and a held total spin. Energies are single points at those structures, with a free spin and the program's search for lower electronic states, in r²SCAN, r²SCAN+rVV10 and PBEsol at 570 eV, and in HSE06 and DD-PBE0 at 510 eV. (The cutoffs are smooth, and the program's warnings quote their upper ends, 10% higher.) Another method may prefer another site, spin or path than r²SCAN's. DD-PBE0 is PBE0 with 1/ε∞ of exact exchange, here 0.37. A full shell with a wide gap was tested for a magnetic state only in r²SCAN. There is no spin–orbit coupling, and no thermal or zero-point term. A cell's highest filled and lowest empty Kohn–Sham levels are given where they lie at the guest, shifted for its images, which can put them outside the gap.", "cells": "The film is modelled by 5 periodic cells, with no surface, which were chosen from 8 for a low energy and a wide gap. They were quenched from the melt, with springs to keep hot anions from pairing: 3 by the learned potential NEP89, under 1 GPa, at a median of about 10 K/ps and 2 by the learned potential PET-MAD-S 1.6 at a median of about 300 K/ps. The learned potential PET-MAD-S 1.6 then annealed each briefly and kept whichever of 210 or more local disturbances lowered it, and r²SCAN+rVV10 relaxed it to zero stress. This record uses 2 of them.", "check_against_measurements": "We found no measured energy of solution or charge level to check these against. Ten ions' bonds in silica, two silicate glasses and As₂Se₃ were a mean of 3.7% from those in X-ray absorption, and mostly too long, which missed our mark of 3%. The measured ions have compensating charges nearby, which these lack, and six are in a glass of another composition.", "known_errors": "Cells scatter by a median 0.14 eV, and in 10 trials another seed's first search moved the stablest energy by a mean of 0.15 eV (each about 6% of a typical one), and at worst by 0.65 eV. In cells four times as large, 9 energies at charge +1 moved by a mean of 0.02 eV (about 1%), 16 at +2 by 0.10 eV (2%), and 10 at higher charges by 0.25 eV (5%), and at worst by 0.53 eV. About a tenth of charged sites have a potential that is centred away from the guest, and can be further off. VASP's r²SCAN, at the same structures, differed from 21 energies of solution by a mean of 0.04 eV (1.5%). A search twice as hard found a site over 0.1 eV lower for 16 of 81 charges, and ended that much higher for 3. Real films have rarer and deeper sites, and other defects, than a few small cells do, and their density may differ.", "film_alone": {"atoms_in_a_cell": {"O": 72, "Si": 24, "Ti": 12}, "density_g_per_cm3": 2.47, "r²SCAN_permittivity_at_Γ_as_a_median_of_three_cells": {"static": 5.7, "optical": 2.7}, "gap_at_Γ_eV": {"r²SCAN": 3.78, "r²SCAN+rVV10": 3.78, "PBEsol": 3.38, "HSE06": 5.08, "DD-PBE0": 7.1}}, "definitions": "An energy of solution is that of moving one atom from its own crystal (bcc Mo, relaxed in each semilocal method on a dense mesh), or from the vacuum, to the lowest site found in a cell. Any electrons go to or from the middle of that method's gap. A real contact sets another Fermi level, and each eV higher adds the charge × 1 eV, so a negative energy needn't mean that the metal dissolves. A charge is the whole cell's, and needn't be the guest's oxidation state. Its images are corrected by Kumagai and Oba's scheme. Charges from 0 to +3 were tried. A learned potential relaxed over 100 starts in a cell, in its voids and its bonds, and at each charge r²SCAN relaxed the lowest few and some others. In cell 1 r²SCAN also started from low sites found there for Ir and Co. In cell 2 r²SCAN also started from low sites found there for Rh, Al and Ag. The guest replaces no atom, so a slow reaction with the film could end lower. A charge has values only if r²SCAN leaves no loose electron, hole or spin in the film in at least half of the cells, though the film's own bonds may take up or give a pair of electrons. A level under 0 or over the gap lies in a band. Two of the film's atoms count as bonded up to 0.33 Å over their covalent radii's sum, unless both are Si, Ge, B or P and they share two or more N, O or C neighbours. A bond is listed as broken or made only if their distance also changes by over 0.5 Å, and a metal's contacts with metals, Si or Ge aren't listed.", "stablest_charge_at_mid-gap": {"r²SCAN": "+2", "r²SCAN+rVV10": "+2", "PBEsol": "+2", "HSE06": "+3", "DD-PBE0": "+3"}, "its_mean_energy_of_solution_eV": {"from_its_crystal": {"r²SCAN": 0.85, "r²SCAN+rVV10": 0.8, "PBEsol": 1.44}, "from_the_free_atom": {"r²SCAN": -4.77, "r²SCAN+rVV10": -5.19, "PBEsol": -5.67, "HSE06": -4.6, "DD-PBE0": -4.91}}, "references'_moments_μB": {"the_free_atom": 6.0}, "mean_charge_levels_over_the_valence_edge_eV": {"r²SCAN": {"+3/+2": 1.74, "+2/+1": 2.45, "+1/0": 3.13}, "r²SCAN+rVV10": {"+3/+2": 1.7, "+2/+1": 2.45, "+1/0": 3.14}, "PBEsol": {"+3/+2": 1.22, "+2/+1": 1.89, "+1/0": 2.96}, "HSE06": {"+3/+2": 2.56, "+2/+1": 3.28, "+1/0": 3.86}, "DD-PBE0": {"+3/+2": 3.64, "+2/+1": 4.51, "+1/0": 4.96}}, "methods_agree_on": {"the_stablest_charge": false, "the_sign_from_its_crystal": true, "the_sign_from_the_free_atom": true}, "by_charge": {"0": {"mean_from_its_crystal_eV": {"r²SCAN": 2.65, "r²SCAN+rVV10": 2.61, "PBEsol": 2.92}, "mean_from_the_free_atom_eV": {"r²SCAN": -2.97, "r²SCAN+rVV10": -3.38, "PBEsol": -4.2, "HSE06": -2.52, "DD-PBE0": -2.46}, "r²SCAN_lowest_sites": {"cell 1": {"from_its_crystal_eV": 1.84, "film's_bonds_changed": {"broken": {"Si–O": 1, "Ti–O": 2}, "made": {"Ti–O": 3}}, "neighbours_Å": "O 2.01, O 2.04, O 2.06, O 2.12, O 2.14, O 2.18, Ti 2.54, Ti 2.60", "guest's_Bader_charge_e": 1.73, "cell's_moment_μB": 0.0, "guest's_Hirshfeld_moment_μB": 1.11, "atoms_within_3.6_Å_of_the_guest_xyz": "O -1.97 -0.36 0.09; O 0.12 -0.78 1.89; O -0.07 0.50 -2.00; O 0.15 -2.04 -0.55; O -0.18 1.97 0.83; O 2.17 0.14 0.08; Ti 1.79 -1.75 0.40; Ti -0.15 2.34 -1.11; Ti -0.23 0.14 3.32; O -1.98 2.44 -1.23; Ti -3.18 0.07 1.22; Si 0.67 2.72 1.97; Ti -1.06 -2.96 -1.53; Si 3.37 0.79 -0.83"}, "cell 2": {"from_its_crystal_eV": 3.45, "film's_bonds_changed": {"broken": {"Ti–O": 2}, "made": {"Ti–O": 3}}, "neighbours_Å": "O 1.99, O 2.07, O 2.19, O 2.26, Ti 2.36, Ti 2.46, O 2.56", "guest's_Bader_charge_e": 1.33, "cell's_moment_μB": 0, "highest_filled_level": {"over_the_film's_valence_edge_eV": 3.18, "share_on_the_guest": 0.47}, "atoms_within_3.6_Å_of_the_guest_xyz": "O -0.10 -1.44 -1.37; O 2.03 0.32 0.23; O 0.01 1.77 -1.29; O -0.26 -1.75 1.41; Ti 1.79 -1.24 -0.92; Ti 0.06 0.18 -2.45; O 0.09 0.63 2.48; O 1.89 -2.74 0.14; Si 0.61 -3.11 1.07; Ti -0.59 -0.88 3.19; O 1.93 -0.43 -2.76; O -3.09 0.52 -1.31; O -3.34 -0.14 1.24; Si 3.33 1.20 0.60"}}}, "+1": {"mean_from_its_crystal_eV": {"r²SCAN": 1.41, "r²SCAN+rVV10": 1.36, "PBEsol": 1.64}, "mean_from_the_free_atom_eV": {"r²SCAN": -4.21, "r²SCAN+rVV10": -4.62, "PBEsol": -5.47, "HSE06": -3.84, "DD-PBE0": -3.87}, "r²SCAN_lowest_sites": {"cell 1": {"from_its_crystal_eV": 0.72, "charge_correction_in_that_eV": 0.23, "film's_bonds_changed": {"broken": {"Ti–O": 2}, "made": {"Ti–O": 3}}, "neighbours_Å": "O 2.00, O 2.01, O 2.07, O 2.12, O 2.12, O 2.19, Ti 2.54, Ti 2.56", "guest's_Bader_charge_e": 1.77, "cell's_moment_μB": 1.0, "guest's_Hirshfeld_moment_μB": 1.0, "highest_filled_level": {"over_the_film's_valence_edge_eV": 2.33, "share_on_the_guest": 0.55}, "atoms_within_3.6_Å_of_the_guest_xyz": "O -1.96 -0.34 0.09; O 0.12 -0.68 1.89; O 0.01 0.50 -2.01; O 0.16 -2.04 -0.53; O -0.21 1.94 0.83; O 2.19 0.16 0.04; Ti -0.19 2.29 -1.09; Ti 1.85 -1.74 0.30; Ti -0.07 0.40 3.24; Ti -3.10 0.14 1.28; O -1.99 2.40 -1.26; Ti -1.06 -2.93 -1.54; Si 0.74 3.02 1.61"}, "cell 2": {"from_its_crystal_eV": 2.09, "charge_correction_in_that_eV": 0.31, "film's_bonds_changed": {"broken": {"Ti–O": 2}, "made": {"Ti–O": 3}}, "neighbours_Å": "O 2.03, O 2.06, O 2.15, O 2.24, O 2.26, Ti 2.40", "guest's_Bader_charge_e": 1.6, "cell's_moment_μB": 1.0, "guest's_Hirshfeld_moment_μB": 1.18, "highest_filled_level": {"over_the_film's_valence_edge_eV": 2.11, "share_on_the_guest": 0.27}, "atoms_within_3.6_Å_of_the_guest_xyz": "O 2.01 0.29 0.04; O -0.21 -1.22 -1.64; O -0.31 -1.78 1.16; O 0.04 0.58 2.17; O -0.17 1.68 -1.50; Ti 1.72 -1.21 -1.16; Ti 0.04 0.28 -2.76; Ti -0.67 -0.91 2.97; O 1.74 -2.77 -0.22; Si 0.53 -3.15 0.80; O -3.36 -0.14 0.96; O 1.87 -0.38 -2.98; Si 3.32 1.20 0.37; O -3.16 0.51 -1.60"}}}, "+2": {"mean_from_its_crystal_eV": {"r²SCAN": 0.85, "r²SCAN+rVV10": 0.8, "PBEsol": 1.44}, "mean_from_the_free_atom_eV": {"r²SCAN": -4.77, "r²SCAN+rVV10": -5.19, "PBEsol": -5.67, "HSE06": -4.58, "DD-PBE0": -4.82}, "r²SCAN_lowest_sites": {"cell 1": {"from_its_crystal_eV": 0.22, "charge_correction_in_that_eV": 0.94, "film's_bonds_changed": {"broken": {"Si–O": 1, "Ti–O": 3}, "made": {"Ti–O": 3}}, "neighbours_Å": "O 1.96, O 2.03, O 2.06, O 2.11, O 2.12, O 2.17", "guest's_Bader_charge_e": 1.94, "cell's_moment_μB": 2.0, "guest's_Hirshfeld_moment_μB": 1.58, "highest_filled_level": {"over_the_film's_valence_edge_eV": 1.31, "share_on_the_guest": 0.59}, "atoms_within_3.6_Å_of_the_guest_xyz": "O -1.93 -0.31 0.10; O 0.13 -0.77 1.88; O -0.01 0.58 -1.97; O 0.22 -2.03 -0.56; O -0.08 1.98 0.75; O 2.17 -0.01 0.04; Ti -0.21 2.41 -1.17; Ti 1.89 -1.89 0.30; Ti -0.16 0.18 3.30; Ti -3.15 0.11 1.24; O -2.00 2.47 -1.26; Si 0.73 2.77 1.91; Ti -1.00 -2.98 -1.59; Si 3.38 0.71 -0.86"}, "cell 2": {"from_its_crystal_eV": 1.48, "charge_correction_in_that_eV": 1.09, "film's_bonds_changed": {"broken": {"Ti–O": 2}, "made": {"Ti–O": 4}}, "neighbours_Å": "O 2.04, O 2.08, O 2.09, O 2.12, O 2.20", "guest's_Bader_charge_e": 1.82, "cell's_moment_μB": 2.0, "guest's_Hirshfeld_moment_μB": 1.92, "atoms_within_3.6_Å_of_the_guest_xyz": "O 1.99 0.29 -0.32; O -0.08 -0.89 -1.88; O 0.06 0.48 2.04; O -0.30 -1.86 0.98; O -0.15 1.61 -1.50; Ti 1.76 -1.26 -1.43; Ti -0.68 -1.04 2.83; Ti 0.07 0.52 -3.09; Si 0.56 -3.22 0.59; O 1.66 -2.83 -0.55; O -3.34 -0.13 0.75; Si 3.33 1.15 0.11"}}}, "+3": {"mean_from_its_crystal_eV": {"r²SCAN": 1.0, "r²SCAN+rVV10": 0.99, "PBEsol": 1.91}, "mean_from_the_free_atom_eV": {"r²SCAN": -4.61, "r²SCAN+rVV10": -5.0, "PBEsol": -5.21, "HSE06": -4.6, "DD-PBE0": -4.91}, "r²SCAN_lowest_sites": {"cell 1": {"from_its_crystal_eV": 0.64, "charge_correction_in_that_eV": 2.21, "film's_bonds_changed": {"broken": {"Si–O": 1, "Ti–O": 3}, "made": {"Ti–O": 3}}, "neighbours_Å": "O 1.95, O 2.00, O 2.08, O 2.09, O 2.15, O 2.18", "guest's_Bader_charge_e": 2.09, "cell's_moment_μB": 3.0, "guest's_Hirshfeld_moment_μB": 2.1, "highest_filled_level": {"over_the_film's_valence_edge_eV": 0.42, "share_on_the_guest": 0.58}, "atoms_within_3.6_Å_of_the_guest_xyz": "O -1.94 -0.18 0.03; O 0.07 -0.66 1.88; O 0.26 -2.00 -0.54; O -0.02 0.88 -1.90; O 0.06 2.09 0.49; O 2.18 0.00 -0.04; Ti 2.01 -1.90 0.17; Ti -0.18 2.80 -1.32; Ti -0.19 0.30 3.29; Ti -3.15 0.27 1.19; Ti -0.98 -2.89 -1.63; Si 0.71 2.89 1.77; Si 3.38 0.79 -0.90"}, "cell 2": {"from_its_crystal_eV": 1.36, "charge_correction_in_that_eV": 2.02, "film's_bonds_changed": {"made": {"Ti–O": 3}}, "neighbours_Å": "O 2.03, O 2.04, O 2.12, O 2.16, O 2.25", "guest's_Bader_charge_e": 1.89, "cell's_moment_μB": 3.0, "guest's_Hirshfeld_moment_μB": 2.48, "highest_filled_level": {"over_the_film's_valence_edge_eV": 0.16, "share_on_the_guest": 0.64}, "atoms_within_3.6_Å_of_the_guest_xyz": "O 0.20 -1.09 1.71; O -1.71 -1.11 0.18; O 0.30 1.44 1.53; O 0.17 -1.76 -1.25; O 0.40 2.06 -0.81; Si -1.43 -1.48 1.78; Si 0.15 2.83 0.66; O 2.36 -0.52 -1.83; Ti 1.52 0.34 2.62; Si 1.62 -1.96 -2.00; Ti -1.66 -2.39 -1.50; O -2.18 -0.38 2.68; O 2.93 -0.39 1.83"}}}}, "doubts": ["The cells are too small for a higher charge, which may be stabler.", "Some of these results are doubtful; see the notes after them."], "notes_on_the_results": {"doubts": ["At charge 0 in cell 1, in r²SCAN, r²SCAN+rVV10, PBEsol and HSE06, an electron lies in the film, away from the guest.", "At charge 0 in cell 1, in DD-PBE0, much of the spin lies in the film, away from the guest.", "At charge 0 in cell 1, the state in r²SCAN, r²SCAN+rVV10, PBEsol, HSE06 and DD-PBE0 has a moment of about 0 μB, but the structure was found with 2.", "At charge 0 in cell 2, the state in HSE06 and DD-PBE0 has opposite spins on different atoms, but the structure was found without spin.", "At charge 0, the cells' sites rank quite differently in DD-PBE0 than in r²SCAN, so the mean there is probably too high, and its levels unsure.", "At charge +2 in cell 1, the program questions the state or energy in PBEsol (changed_orbitals)."]}, "run_times": ["the guest's starting places, by geometry alone, 2 runs: 11 s each on 4 vCPUs (Intel Xeon).", "relaxations with a learned potential, and not DFT, 16 runs (109 atoms): 5 to 29 s each on one shared H100.", "relaxations at each charge, in r²SCAN at the searches' cutoff, in our DFT code, 2 runs (109 atoms): 231 s each on one H100.", "relaxations at each charge, in r²SCAN at the searches' cutoff, in our DFT code, 10 runs (109 atoms): 618 to 2,819 s each on 4 vCPUs (AMD EPYC, AMD EPYC 9755, Intel Xeon).", "single points in r²SCAN, then r²SCAN+rVV10, then PBEsol, with the search for lower states, in our DFT code, 10 runs (108 to 109 atoms): 96 to 653 s each on 8 vCPUs (AMD EPYC, AMD EPYC 9755, Intel Xeon 6975P-C).", "single points in HSE06, then DD-PBE0, with the search for lower states, in our DFT code, 2 runs (108 atoms): 19 to 23 s each on one H200.", "relaxations of the film with the guest taken out, in r²SCAN at the searches' cutoff, in our DFT code, 2 runs (108 atoms): 236 to 334 s each on 4 vCPUs (AMD EPYC 9755).", "single points in r²SCAN, with the search for lower states, in our DFT code, 2 runs (108 atoms): 260 to 445 s each on 8 vCPUs (AMD EPYC 9755, Intel Xeon 6975P-C).", "single points in HSE06, then DD-PBE0, with the search for lower states, in our DFT code, 8 runs (109 atoms): 36 to 102 s each on one H100.", "the free atom in r²SCAN, in our DFT code (1 atoms): 24 s on 8 vCPUs (AMD EPYC).", "the free atom in r²SCAN+rVV10, in our DFT code (1 atoms): 32 s on 8 vCPUs (AMD EPYC).", "the free atom in PBEsol, in our DFT code (1 atoms): 15 s on 8 vCPUs (AMD EPYC).", "the free atom in HSE06, in our DFT code (1 atoms): 23 s on 8 vCPUs (AMD EPYC).", "the free atom in DD-PBE0, in our DFT code (1 atoms): 60 s on 8 vCPUs (Intel Xeon).", "the guest's own crystal, relaxed in r²SCAN, in our DFT code (1 atoms): 11 s on 8 vCPUs (AMD EPYC).", "the guest's own crystal, relaxed in r²SCAN+rVV10, in our DFT code (1 atoms): 14 s on 8 vCPUs (AMD EPYC).", "the guest's own crystal, relaxed in PBEsol, in our DFT code (1 atoms): 8 s on 8 vCPUs (AMD EPYC)."]}